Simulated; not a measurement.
{"formula": "SrCa3O4", "space_group": "Pm-3m", "property": "point defect", "of": {"defect": "interstitial Sr"}, "method": {"name": "HSE06 supercell at one k-point, with the atoms held where r²SCAN left them after a search in PBEsol, and corrected for its size", "program": "VASP 6.6.1, with our DFT code for the band gap and the permittivities, and pydefect 0.10.1 for the correction"}, "notes": ["Charges from +2 to −2 were calculated, in a supercell of 64 atoms whose images lie 9.8 Å apart. There, at one mean-value k-point, away from Γ, VASP relaxed seven defect structures with PBEsol, and then, with r²SCAN, the best at each charge that the defect held. A relaxation stops, often at its first step in the second functional, once it is predicted to gain under 4 meV more in the first or 8 meV in the second, and that gain is counted. One that runs out of steps may have up to 50 meV left. The size correction (after Kumagai and Oba) uses a static permittivity of 18.2.", "The study in r²SCAN has these doubts. A charge more negative than 0 would be unusual for this defect, and isn't counted. Its last electrons may be trapped on the host's atoms beside it. Whether a charge more negative than +1 is stable isn't known, since that turns on an energy that this method can't give. The hybrid ran only on its structures, so a level beside a charge of −1 isn't settled here either.", "Each charge's spin was chosen at a k-point that splits degenerate levels, and in PBEsol unless another came close there, so a higher one may be the true one. Only its likeliest places were calculated, so a lower one may have been missed. Only the nearest neighbours are listed, so longer bonds may be left out.", "The remaining notes are on the crystal's structure and ground state.", "The gap in r²SCAN is typically 20 to 30% too narrow, by our tests."], "caution": "Some of these results are doubtful; see the notes after them.", "structure": {"cell": {"a": 4.901}, "sites": [["Sr", "1a", 0, 0, 0], ["Ca", "3c", 0, 0.5, 0.5], ["O", "1b", 0.5, 0.5, 0.5], ["O", "3d", 0.5, 0, 0]], "relaxed_in": "r²SCAN", "starting_structure": "a calculated one from the Materials Project"}, "values": {"host_band_gap_eV": 5.03, "stable_charges": null, "transition_levels": [{"charges": "+2/0", "above_valence_band_eV": null, "below_conduction_band_eV": null}]}, "ground_state": {"method": "r²SCAN", "program": "our DFT code", "energy_above_hull_meV_per_atom": 45, "magnetic_order": "none"}, "notes_on_the_results": {"notes": ["VASP then ran HSE06 on four of the defect's structures and on the perfect cell, with the atoms held. Those are the states that were stable in r²SCAN or might become so, and the hybrid hasn't tested any other charge. The valence-band top is the perfect cell's highest level, moved by r²SCAN's step from its k-point to the true top, and the gap of 5.0 eV is HSE06's by our DFT code.", "As the Fermi level rises through the gap, the defect's charge seems to go from +2 to 0. (+2/0) isn't settled: at a charge of +1, the search for a trapped electron found only one that has at most a quarter of its orbital on any one atom, and whose depth this method can't give. Such a carrier can still be a small polaron that one atom shares with its neighbours. By r²SCAN or r²SCAN+rVV10, with the self-interaction taken out, most that we examined had over two thirds of their orbital on seven atoms. Whatever that state's energy, the charges +2 and 0 cross 4.78 eV above the valence-band top and 0.25 eV below the conduction-band bottom. The charge of 0 may not be stable at all, since the state at a charge of +1 may lie lower. No negative state was found to be stable in the gap (though the crossing (0/−1) lies only 0.17 eV inside the conduction band).", "Counting from the valence-band top, the study from r²SCAN's energies, in the same gap, has (+2/0) unsettled at 4.59 eV; (0/−1) at 4.91 eV. Not all of that study's levels are settled.", "At a charge of +2, it has 4 O at 2.21 to 2.26 Å, 3 Ca at 2.64 Å and 1 Sr at 2.70 Å. At a charge of 0, with two unpaired electrons and 48% of the atoms' spin on one Sr and two Ca, it has 4 O at 2.28 to 2.35 Å, 3 Ca at 2.56 Å and 1 Sr at 2.70 Å.", "HSE06 often makes so wide a gap too narrow, by a few tenths of an eV or, in the widest, by over 2 eV, so levels may lie further from one edge or both than is given, and one just inside the true gap may be missed."], "on_the_method": {"known_error": "This sort of defect wasn't checked systematically, but donors' levels deeper than 0.1 eV were 0.3 eV from measured ones on average, and anion vacancies' 0.5 eV."}}, "run_times": {"this_property": ["Our DFT code, r²SCAN single point (8 atoms, 5×5×5 k-mesh): 4 s on 4 vCPUs (Intel Xeon 6975P-C).", "Our DFT code, HSE06 single point (8 atoms, 54 k-points): 6 s on 16 vCPUs (Intel Xeon).", "Our DFT code, r²SCAN single point with band energies (8 atoms, 256 k-points, bands at 4 k-points): 6 s on 4 vCPUs (Intel Xeon 6975P-C).", "Our DFT code, r²SCAN DFPT Γ-point phonons, permittivity and Born charges with their ground state (8 atoms, 5×5×5 k-mesh, further k-points of its own for the field's response): 37 s on 4 vCPUs (Intel Xeon Platinum 8375C).", "pydefect, finite-size charge corrections, 16 runs: 2 to 6 s each on 4 vCPUs (AMD EPYC), summing to 53 s.", "Its runs, timed or not, include those on the perfect crystal, and the semilocal search for the defect's structures."]}}